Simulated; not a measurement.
{"formula": "La2W3O12", "space_group": "C2/c", "property": "shifts of the vibrations at Γ with pressure", "method": {"name": "harmonic modes at Γ, from force constants by perturbation theory in r²SCAN, in cells with 2% less and more volume, with the shape and atoms relaxed", "program": "The DFT code, with our own scripts for the modes and their slopes", "known_error": "In our tests on 14 insulators without moments, half of 62 measured slopes, all under 10 cm⁻¹ per GPa, were met within 0.4, and nine in ten within 1.1."}, "notes": ["A Grüneisen parameter is −d ln ν/d ln V, and a slope is that times the frequency over the bulk modulus, both at zero pressure and 0 K.", "Under 50 cm⁻¹ neither a Grüneisen parameter nor a slope counts as a value, since a small error in the forces can change them much.", "In our tests, two codes' Grüneisen parameters differed by up to 0.15 for lines above 170 cm⁻¹, and mostly by up to 0.4 for those from 90 to 150, and none under 90 was compared. For a line near 90 cm⁻¹ that pressure softens fast, they were −5.9 and −4.4.", "Polar modes are taken at their transverse frequencies.", "The cell's angles change too, so the axes' changes needn't add up to the volume's.", "The values leave out spin–orbit coupling.", "The remaining notes are on the crystal's structure and ground state.", "In a wide-gap oxide of Ti, V, Nb, Ta, Mo or W, the gap in r²SCAN is typically 0 to 15% below the measured edge of absorption, by our tests."], "structure": {"cell": {"a": 7.902, "b": 11.846, "c": 11.717, "beta": 109.42}, "sites": [["La", "8f", 0.1816, 0.1264, 0.096], ["W", "4e", 0, 0.8819, 0.25], ["W", "8f", 0.1543, 0.3537, 0.5464], ["O", "8f", 0.0123, 0.0404, 0.8853], ["O", "8f", 0.0685, 0.3001, 0.9617], ["O", "8f", 0.1179, 0.2126, 0.4266], ["O", "8f", 0.1373, 0.4613, 0.4413], ["O", "8f", 0.1909, 0.2043, 0.7803], ["O", "8f", 0.219, 0.4223, 0.69]], "relaxed_in": "r²SCAN", "starting_structure": "a calculated one from the Materials Project"}, "values": {"highest_mode_slope_cm-1_per_GPa": 1.3, "highest_mode_gruneisen_parameter": 0.08, "least_gruneisen_parameter_of_modes_from_50_cm-1": -0.5, "modes": [{"frequency_cm-1": 37, "symmetry": "Au", "allowed_in": "infrared", "gruneisen_parameter": null, "slope_cm-1_per_GPa": null, "kinetic_energy_and_motion": "W 51%, La 31%, O 18%"}, {"frequency_cm-1": 48, "symmetry": "Bu", "allowed_in": "infrared", "gruneisen_parameter": null, "slope_cm-1_per_GPa": null, "kinetic_energy_and_motion": "W 56%, La 24%, O 20%"}, {"frequency_cm-1": 60, "symmetry": "Bg", "allowed_in": "Raman", "gruneisen_parameter": 1.2, "slope_cm-1_per_GPa": 1.1, "kinetic_energy_and_motion": "W 73%, O 21%"}, {"frequency_cm-1": 64, "symmetry": "Ag", "allowed_in": "Raman", "gruneisen_parameter": -0.5, "slope_cm-1_per_GPa": -0.6, "kinetic_energy_and_motion": "W 66%, O 20%"}, {"frequency_cm-1": 66, "symmetry": "Bg", "allowed_in": "Raman", "gruneisen_parameter": 1.5, "slope_cm-1_per_GPa": 1.6, "kinetic_energy_and_motion": "W 61%, O 30%"}, {"frequency_cm-1": 70, "symmetry": "Au", "allowed_in": "infrared", "gruneisen_parameter": 0.6, "slope_cm-1_per_GPa": 0.6, "kinetic_energy_and_motion": "W 76%, O 23%"}, {"frequency_cm-1": 74, "symmetry": "Bu", "allowed_in": "infrared", "gruneisen_parameter": 0.5, "slope_cm-1_per_GPa": 0.6, "kinetic_energy_and_motion": "W 73%, O 20%"}, {"frequency_cm-1": 76, "symmetry": "Ag", "allowed_in": "Raman", "gruneisen_parameter": -0.1, "slope_cm-1_per_GPa": -0.1, "kinetic_energy_and_motion": "W 71%, O 16%"}, {"frequency_cm-1": 88, "symmetry": "Au", "allowed_in": "infrared", "gruneisen_parameter": 0.8, "slope_cm-1_per_GPa": 1.1, "kinetic_energy_and_motion": "W 78%, O 17%"}, {"frequency_cm-1": 89, "symmetry": "Bu", "allowed_in": "infrared", "gruneisen_parameter": 0.9, "slope_cm-1_per_GPa": 1.3, "kinetic_energy_and_motion": "W 65%, O 30%"}, {"frequency_cm-1": 95, "symmetry": "Bg", "allowed_in": "Raman", "gruneisen_parameter": -0.1, "slope_cm-1_per_GPa": -0.2, "kinetic_energy_and_motion": "La 52%, W 32%, O 16%"}, {"frequency_cm-1": 98, "symmetry": "Ag", "allowed_in": "Raman", "gruneisen_parameter": 0.5, "slope_cm-1_per_GPa": 0.7, "kinetic_energy_and_motion": "La 70%, W 18%"}, {"frequency_cm-1": 103, "symmetry": "Bg", "allowed_in": "Raman", "gruneisen_parameter": 1.5, "slope_cm-1_per_GPa": 2.5, "kinetic_energy_and_motion": "La 40%, O 30%, W 30%"}, {"frequency_cm-1": 112, "symmetry": "Bu", "allowed_in": "infrared", "gruneisen_parameter": 1.4, "slope_cm-1_per_GPa": 2.4, "kinetic_energy_and_motion": "La 58%, O 25%, W 17%"}, {"frequency_cm-1": 120, "symmetry": "Au", "allowed_in": "infrared", "gruneisen_parameter": 1.1, "slope_cm-1_per_GPa": 2.2, "kinetic_energy_and_motion": "La 75%, O 22%"}, {"frequency_cm-1": 120, "symmetry": "Ag", "allowed_in": "Raman", "gruneisen_parameter": 1.3, "slope_cm-1_per_GPa": 2.5, "kinetic_energy_and_motion": "La 55%, W 27%, O 18%"}, {"frequency_cm-1": 121, "symmetry": "Ag", "allowed_in": "Raman", "gruneisen_parameter": 0.8, "slope_cm-1_per_GPa": 1.5, "kinetic_energy_and_motion": "O 36%, W 35%, La 30%"}, {"frequency_cm-1": 123, "symmetry": "Bg", "allowed_in": "Raman", "gruneisen_parameter": -0.2, "slope_cm-1_per_GPa": -0.5, "kinetic_energy_and_motion": "La 55%, O 23%, W 21%"}, {"frequency_cm-1": 129, "symmetry": "Au", "allowed_in": "infrared", "gruneisen_parameter": 0.9, "slope_cm-1_per_GPa": 1.9, "kinetic_energy_and_motion": "La 65%, W 21%"}, {"frequency_cm-1": 130, "symmetry": "Bg", "allowed_in": "Raman", "gruneisen_parameter": 1.4, "slope_cm-1_per_GPa": 3.0, "kinetic_energy_and_motion": "W 52%, La 27%, O 22%"}, {"frequency_cm-1": 143, "symmetry": "Bu", "allowed_in": "infrared", "gruneisen_parameter": 1.1, "slope_cm-1_per_GPa": 2.5, "kinetic_energy_and_motion": "La 62%, O 23%, W 16%"}, {"frequency_cm-1": 147, "symmetry": "Bu", "allowed_in": "infrared", "gruneisen_parameter": 0.7, "slope_cm-1_per_GPa": 1.6, "kinetic_energy_and_motion": "La 47%, O 35%, W 18%"}, {"frequency_cm-1": 148, "symmetry": "Bg", "allowed_in": "Raman", "gruneisen_parameter": 1.2, "slope_cm-1_per_GPa": 2.8, "kinetic_energy_and_motion": "O 62%, W 23%, La 16%"}, {"frequency_cm-1": 149, "symmetry": "Ag", "allowed_in": "Raman", "gruneisen_parameter": 1.5, "slope_cm-1_per_GPa": 3.6, "kinetic_energy_and_motion": "La 61%, O 26%"}, {"frequency_cm-1": 150, "symmetry": "Au", "allowed_in": "infrared", "gruneisen_parameter": 1.8, "slope_cm-1_per_GPa": 4.4, "kinetic_energy_and_motion": "La 58%, W 23%, O 19%"}, {"frequency_cm-1": 156, "symmetry": "Bg", "allowed_in": "Raman", "gruneisen_parameter": 1.1, "slope_cm-1_per_GPa": 2.6, "kinetic_energy_and_motion": "La 52%, W 30%, O 17%"}, {"frequency_cm-1": 157, "symmetry": "Bu", "allowed_in": "infrared", "gruneisen_parameter": -0.1, "slope_cm-1_per_GPa": -0.3, "kinetic_energy_and_motion": "O 80%, W 17%"}, {"frequency_cm-1": 159, "symmetry": "Ag", "allowed_in": "Raman", "gruneisen_parameter": 0.6, "slope_cm-1_per_GPa": 1.5, "kinetic_energy_and_motion": "O 40%, W 34%, La 26%"}, {"frequency_cm-1": 166, "symmetry": "Ag", "allowed_in": "Raman", "gruneisen_parameter": 0.7, "slope_cm-1_per_GPa": 1.9, "kinetic_energy_and_motion": "O 64%, W 30%"}, {"frequency_cm-1": 168, "symmetry": "Bg", "allowed_in": "Raman", "gruneisen_parameter": 0.0, "slope_cm-1_per_GPa": 0.1, "kinetic_energy_and_motion": "W 54%, O 42%"}, {"frequency_cm-1": 176, "symmetry": "Bu", "allowed_in": "infrared", "gruneisen_parameter": 1.11, "slope_cm-1_per_GPa": 3.1, "kinetic_energy_and_motion": "O 61%, La 24%"}, {"frequency_cm-1": 181, "symmetry": "Au", "allowed_in": "infrared", "gruneisen_parameter": 1.11, "slope_cm-1_per_GPa": 3.2, "kinetic_energy_and_motion": "O 93%"}, {"frequency_cm-1": 192, "symmetry": "Bg", "allowed_in": "Raman", "gruneisen_parameter": 2.21, "slope_cm-1_per_GPa": 6.8, "kinetic_energy_and_motion": "O 74%, La 16%"}, {"frequency_cm-1": 193, "symmetry": "Ag", "allowed_in": "Raman", "gruneisen_parameter": -0.03, "slope_cm-1_per_GPa": -0.1, "kinetic_energy_and_motion": "O 84%"}, {"frequency_cm-1": 197, "symmetry": "Au", "allowed_in": "infrared", "gruneisen_parameter": 1.81, "slope_cm-1_per_GPa": 5.7, "kinetic_energy_and_motion": "O 79%, La 18%"}, {"frequency_cm-1": 198, "symmetry": "Bu", "allowed_in": "infrared", "gruneisen_parameter": 1.02, "slope_cm-1_per_GPa": 3.2, "kinetic_energy_and_motion": "O 86%"}, {"frequency_cm-1": 210, "symmetry": "Bg", "allowed_in": "Raman", "gruneisen_parameter": -0.25, "slope_cm-1_per_GPa": -0.8, "kinetic_energy_and_motion": "O 93%"}, {"frequency_cm-1": 223, "symmetry": "Au", "allowed_in": "infrared", "gruneisen_parameter": 0.21, "slope_cm-1_per_GPa": 0.7, "kinetic_energy_and_motion": "O 87%"}, {"frequency_cm-1": 228, "symmetry": "Ag", "allowed_in": "Raman", "gruneisen_parameter": 1.52, "slope_cm-1_per_GPa": 5.5, "kinetic_energy_and_motion": "O 89%"}, {"frequency_cm-1": 228, "symmetry": "Bu", "allowed_in": "infrared", "gruneisen_parameter": 1.37, "slope_cm-1_per_GPa": 5.0, "kinetic_energy_and_motion": "O 95%"}, {"frequency_cm-1": 232, "symmetry": "Bg", "allowed_in": "Raman", "gruneisen_parameter": 1.54, "slope_cm-1_per_GPa": 5.7, "kinetic_energy_and_motion": "O 89%"}, {"frequency_cm-1": 241, "symmetry": "Bg", "allowed_in": "Raman", "gruneisen_parameter": 0.8, "slope_cm-1_per_GPa": 3.1, "kinetic_energy_and_motion": "O 92%"}, {"frequency_cm-1": 242, "symmetry": "Ag", "allowed_in": "Raman", "gruneisen_parameter": 0.52, "slope_cm-1_per_GPa": 2.0, "kinetic_energy_and_motion": "O 82%"}, {"frequency_cm-1": 248, "symmetry": "Au", "allowed_in": "infrared", "gruneisen_parameter": 0.03, "slope_cm-1_per_GPa": 0.1, "kinetic_energy_and_motion": "O 93%"}, {"frequency_cm-1": 255, "symmetry": "Bu", "allowed_in": "infrared", "gruneisen_parameter": 0.44, "slope_cm-1_per_GPa": 1.8, "kinetic_energy_and_motion": "O 90%"}, {"frequency_cm-1": 265, "symmetry": "Ag", "allowed_in": "Raman", "gruneisen_parameter": 0.56, "slope_cm-1_per_GPa": 2.4, "kinetic_energy_and_motion": "O 86%"}, {"frequency_cm-1": 276, "symmetry": "Bg", "allowed_in": "Raman", "gruneisen_parameter": 0.79, "slope_cm-1_per_GPa": 3.5, "kinetic_energy_and_motion": "O 74%, W 22%"}, {"frequency_cm-1": 289, "symmetry": "Au", "allowed_in": "infrared", "gruneisen_parameter": 0.02, "slope_cm-1_per_GPa": 0.1, "kinetic_energy_and_motion": "O 93%"}, {"frequency_cm-1": 292, "symmetry": "Bu", "allowed_in": "infrared", "gruneisen_parameter": 0.41, "slope_cm-1_per_GPa": 1.9, "kinetic_energy_and_motion": "O 92%"}, {"frequency_cm-1": 316, "symmetry": "Bu", "allowed_in": "infrared", "gruneisen_parameter": 0.35, "slope_cm-1_per_GPa": 1.8, "kinetic_energy_and_motion": "O 92%"}, {"frequency_cm-1": 318, "symmetry": "Ag", "allowed_in": "Raman", "gruneisen_parameter": 0.8, "slope_cm-1_per_GPa": 4.1, "kinetic_energy_and_motion": "O 80%, W 18%"}, {"frequency_cm-1": 318, "symmetry": "Au", "allowed_in": "infrared", "gruneisen_parameter": 0.41, "slope_cm-1_per_GPa": 2.1, "kinetic_energy_and_motion": "O 96%"}, {"frequency_cm-1": 332, "symmetry": "Bg", "allowed_in": "Raman", "gruneisen_parameter": 0.92, "slope_cm-1_per_GPa": 4.9, "kinetic_energy_and_motion": "O 88%"}, {"frequency_cm-1": 337, "symmetry": "Ag", "allowed_in": "Raman", "gruneisen_parameter": 0.45, "slope_cm-1_per_GPa": 2.5, "kinetic_energy_and_motion": "O 96%"}, {"frequency_cm-1": 339, "symmetry": "Au", "allowed_in": "infrared", "gruneisen_parameter": 0.4, "slope_cm-1_per_GPa": 2.2, "kinetic_energy_and_motion": "O 95%"}, {"frequency_cm-1": 342, "symmetry": "Au", "allowed_in": "infrared", "gruneisen_parameter": 0.57, "slope_cm-1_per_GPa": 3.1, "kinetic_energy_and_motion": "O 95%"}, {"frequency_cm-1": 342, "symmetry": "Bg", "allowed_in": "Raman", "gruneisen_parameter": 0.35, "slope_cm-1_per_GPa": 1.9, "kinetic_energy_and_motion": "O 92%"}, {"frequency_cm-1": 349, "symmetry": "Ag", "allowed_in": "Raman", "gruneisen_parameter": 0.8, "slope_cm-1_per_GPa": 4.5, "kinetic_energy_and_motion": "O 99%"}, {"frequency_cm-1": 351, "symmetry": "Bu", "allowed_in": "infrared", "gruneisen_parameter": 0.71, "slope_cm-1_per_GPa": 4.0, "kinetic_energy_and_motion": "O 92%"}, {"frequency_cm-1": 363, "symmetry": "Bg", "allowed_in": "Raman", "gruneisen_parameter": 0.66, "slope_cm-1_per_GPa": 3.8, "kinetic_energy_and_motion": "O 93%"}, {"frequency_cm-1": 365, "symmetry": "Bu", "allowed_in": "infrared", "gruneisen_parameter": 0.74, "slope_cm-1_per_GPa": 4.3, "kinetic_energy_and_motion": "O 98%"}, {"frequency_cm-1": 366, "symmetry": "Au", "allowed_in": "infrared", "gruneisen_parameter": 0.46, "slope_cm-1_per_GPa": 2.7, "kinetic_energy_and_motion": "O 98%"}, {"frequency_cm-1": 375, "symmetry": "Ag", "allowed_in": "Raman", "gruneisen_parameter": 0.67, "slope_cm-1_per_GPa": 4.0, "kinetic_energy_and_motion": "O 98%"}, {"frequency_cm-1": 377, "symmetry": "Bu", "allowed_in": "infrared", "gruneisen_parameter": 0.22, "slope_cm-1_per_GPa": 1.4, "kinetic_energy_and_motion": "O 94%"}, {"frequency_cm-1": 385, "symmetry": "Ag", "allowed_in": "Raman", "gruneisen_parameter": 0.69, "slope_cm-1_per_GPa": 4.2, "kinetic_energy_and_motion": "O 94%"}, {"frequency_cm-1": 386, "symmetry": "Bg", "allowed_in": "Raman", "gruneisen_parameter": 0.68, "slope_cm-1_per_GPa": 4.2, "kinetic_energy_and_motion": "O 97%"}, {"frequency_cm-1": 387, "symmetry": "Bg", "allowed_in": "Raman", "gruneisen_parameter": 0.83, "slope_cm-1_per_GPa": 5.1, "kinetic_energy_and_motion": "O 94%"}, {"frequency_cm-1": 392, "symmetry": "Ag", "allowed_in": "Raman", "gruneisen_parameter": 0.56, "slope_cm-1_per_GPa": 3.5, "kinetic_energy_and_motion": "O 98%"}, {"frequency_cm-1": 393, "symmetry": "Au", "allowed_in": "infrared", "gruneisen_parameter": 0.77, "slope_cm-1_per_GPa": 4.9, "kinetic_energy_and_motion": "O 95%"}, {"frequency_cm-1": 402, "symmetry": "Bu", "allowed_in": "infrared", "gruneisen_parameter": -0.09, "slope_cm-1_per_GPa": -0.6, "kinetic_energy_and_motion": "O 94%"}, {"frequency_cm-1": 417, "symmetry": "Au", "allowed_in": "infrared", "gruneisen_parameter": 0.11, "slope_cm-1_per_GPa": 0.7, "kinetic_energy_and_motion": "O 95%"}, {"frequency_cm-1": 438, "symmetry": "Bu", "allowed_in": "infrared", "gruneisen_parameter": 0.49, "slope_cm-1_per_GPa": 3.4, "kinetic_energy_and_motion": "O 92%"}, {"frequency_cm-1": 459, "symmetry": "Au", "allowed_in": "infrared", "gruneisen_parameter": 0.25, "slope_cm-1_per_GPa": 1.9, "kinetic_energy_and_motion": "O 95%"}, {"frequency_cm-1": 541, "symmetry": "Bg", "allowed_in": "Raman", "gruneisen_parameter": -0.41, "slope_cm-1_per_GPa": -3.5, "kinetic_energy_and_motion": "O 100%"}, {"frequency_cm-1": 543, "symmetry": "Ag", "allowed_in": "Raman", "gruneisen_parameter": -0.38, "slope_cm-1_per_GPa": -3.3, "kinetic_energy_and_motion": "O 100%"}, {"frequency_cm-1": 634, "symmetry": "Au", "allowed_in": "infrared", "gruneisen_parameter": 1.0, "slope_cm-1_per_GPa": 10.1, "kinetic_energy_and_motion": "O 87%; stretches W–O"}, {"frequency_cm-1": 637, "symmetry": "Bu", "allowed_in": "infrared", "gruneisen_parameter": 0.97, "slope_cm-1_per_GPa": 9.8, "kinetic_energy_and_motion": "O 87%; stretches W–O"}, {"frequency_cm-1": 704, "symmetry": "Bg", "allowed_in": "Raman", "gruneisen_parameter": 0.5, "slope_cm-1_per_GPa": 5.6, "kinetic_energy_and_motion": "O 95%; stretches W–O"}, {"frequency_cm-1": 705, "symmetry": "Ag", "allowed_in": "Raman", "gruneisen_parameter": 0.52, "slope_cm-1_per_GPa": 5.8, "kinetic_energy_and_motion": "O 95%; stretches W–O"}, {"frequency_cm-1": 724, "symmetry": "Au", "allowed_in": "infrared", "gruneisen_parameter": 0.39, "slope_cm-1_per_GPa": 4.5, "kinetic_energy_and_motion": "O 92%; stretches W–O"}, {"frequency_cm-1": 730, "symmetry": "Ag", "allowed_in": "Raman", "gruneisen_parameter": 0.54, "slope_cm-1_per_GPa": 6.3, "kinetic_energy_and_motion": "O 93%; stretches W–O"}, {"frequency_cm-1": 742, "symmetry": "Bg", "allowed_in": "Raman", "gruneisen_parameter": 0.5, "slope_cm-1_per_GPa": 5.9, "kinetic_energy_and_motion": "O 92%; stretches W–O"}, {"frequency_cm-1": 742, "symmetry": "Bu", "allowed_in": "infrared", "gruneisen_parameter": 0.38, "slope_cm-1_per_GPa": 4.6, "kinetic_energy_and_motion": "O 93%; stretches W–O"}, {"frequency_cm-1": 747, "symmetry": "Bu", "allowed_in": "infrared", "gruneisen_parameter": 0.31, "slope_cm-1_per_GPa": 3.7, "kinetic_energy_and_motion": "O 87%; stretches W–O"}, {"frequency_cm-1": 786, "symmetry": "Bg", "allowed_in": "Raman", "gruneisen_parameter": 0.3, "slope_cm-1_per_GPa": 3.8, "kinetic_energy_and_motion": "O 89%; stretches W–O"}, {"frequency_cm-1": 790, "symmetry": "Au", "allowed_in": "infrared", "gruneisen_parameter": 0.22, "slope_cm-1_per_GPa": 2.8, "kinetic_energy_and_motion": "O 90%; stretches W–O"}, {"frequency_cm-1": 806, "symmetry": "Ag", "allowed_in": "Raman", "gruneisen_parameter": 0.21, "slope_cm-1_per_GPa": 2.7, "kinetic_energy_and_motion": "O 90%; stretches W–O"}, {"frequency_cm-1": 820, "symmetry": "Bu", "allowed_in": "infrared", "gruneisen_parameter": 0.21, "slope_cm-1_per_GPa": 2.7, "kinetic_energy_and_motion": "O 91%; stretches W–O"}, {"frequency_cm-1": 821, "symmetry": "Ag", "allowed_in": "Raman", "gruneisen_parameter": 0.16, "slope_cm-1_per_GPa": 2.1, "kinetic_energy_and_motion": "O 90%; stretches W–O"}, {"frequency_cm-1": 845, "symmetry": "Bg", "allowed_in": "Raman", "gruneisen_parameter": 0.13, "slope_cm-1_per_GPa": 1.8, "kinetic_energy_and_motion": "O 89%; stretches W–O"}, {"frequency_cm-1": 866, "symmetry": "Bu", "allowed_in": "infrared", "gruneisen_parameter": 0.04, "slope_cm-1_per_GPa": 0.5, "kinetic_energy_and_motion": "O 89%; stretches W–O"}, {"frequency_cm-1": 875, "symmetry": "Au", "allowed_in": "infrared", "gruneisen_parameter": 0.27, "slope_cm-1_per_GPa": 3.7, "kinetic_energy_and_motion": "O 92%; stretches W–O"}, {"frequency_cm-1": 907, "symmetry": "Bg", "allowed_in": "Raman", "gruneisen_parameter": 0.08, "slope_cm-1_per_GPa": 1.1, "kinetic_energy_and_motion": "O 91%; stretches W–O"}, {"frequency_cm-1": 935, "symmetry": "Bu", "allowed_in": "infrared", "gruneisen_parameter": 0.19, "slope_cm-1_per_GPa": 2.9, "kinetic_energy_and_motion": "O 97%; stretches W–O"}, {"frequency_cm-1": 936, "symmetry": "Au", "allowed_in": "infrared", "gruneisen_parameter": 0.21, "slope_cm-1_per_GPa": 3.1, "kinetic_energy_and_motion": "O 96%; stretches W–O"}, {"frequency_cm-1": 936, "symmetry": "Bg", "allowed_in": "Raman", "gruneisen_parameter": 0.13, "slope_cm-1_per_GPa": 2.0, "kinetic_energy_and_motion": "O 96%; stretches W–O"}, {"frequency_cm-1": 939, "symmetry": "Ag", "allowed_in": "Raman", "gruneisen_parameter": 0.14, "slope_cm-1_per_GPa": 2.2, "kinetic_energy_and_motion": "O 96%; stretches W–O"}, {"frequency_cm-1": 959, "symmetry": "Au", "allowed_in": "infrared", "gruneisen_parameter": 0.06, "slope_cm-1_per_GPa": 1.0, "kinetic_energy_and_motion": "O 99%; stretches W–O"}, {"frequency_cm-1": 960, "symmetry": "Ag", "allowed_in": "Raman", "gruneisen_parameter": 0.08, "slope_cm-1_per_GPa": 1.3, "kinetic_energy_and_motion": "O 99%; stretches W–O"}], "bulk_modulus_GPa": 63, "percent_change_of_axes_for_1_percent_of_volume": {"a": 0.34, "b": 0.37, "c": 0.3}}, "measured": ["Measured: bulk modulus 63.4 GPa (powder, diamond-anvil-cell XRD to 6 GPa)."], "ground_state": {"method": "r²SCAN", "program": "dft", "energy_above_hull_meV_per_atom": 0, "magnetic_order": "none"}, "notes_on_the_results": {"notes": ["A separate calculation of its harmonic spectrum, by frozen waves, found no imaginary mode at its own wavevectors."]}, "run_times": {"this_property": ["r²SCAN relaxation in a fixed cell, 9 runs (34 atoms, 96 k-points): from 34 s (3 steps) to 76 s (6 steps) on 16 vCPUs (AMD EPYC), summing to 8.3 min.", "r²SCAN DFPT Γ-point phonons with their ground state, 3 runs (34 atoms, 18 k-points): 86 to 95 s each on 16 vCPUs (AMD EPYC), summing to 4.5 min.", "Together these used 3.4 vCPU-hours."]}}